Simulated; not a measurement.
{"formula": "ScTaO4", "space_group": "P2/c", "property": "Raman spectrum", "method": {"name": "harmonic modes at Γ, from force constants, Born charges and Raman tensors by perturbation theory in r²SCAN, with Placzek's formula for a powder's areas at 532 nm and 300 K, off resonance", "program": "The DFT code, with our own scripts for the modes, their symmetries and their areas", "known_error": "In our tests on 40 insulators, half of 110 measured Raman lines were met within 1.4%, and nine in ten within 7%; the line of largest area was the one that is measured strongest in 8 of 10 crystals (whose spectra we took from memory), and no efficiency was set against a measured one."}, "notes": ["Strongest means of largest area. Widths aren't calculated, and a narrow line may stand taller.", "The values leave out spin–orbit coupling.", "The remaining notes are on the crystal's structure and ground state.", "In a wide-gap oxide of Ti, V, Nb, Ta, Mo or W, the gap in r²SCAN is typically 0 to 15% below the measured edge of absorption, by our tests."], "caution": "Some of these results are doubtful; see the notes after them.", "structure": {"cell": {"a": 4.807, "b": 5.69, "c": 5.11, "beta": 91.42}, "sites": [["Sc", "2e", 0, 0.1771, 0.25], ["Ta", "2f", 0.5, 0.6778, 0.25], ["O", "4g", 0.2358, 0.1159, 0.5944], ["O", "4g", 0.2824, 0.3932, 0.0646]], "relaxed_in": "r²SCAN", "starting_structure": "a calculated one from the Materials Project"}, "values": {"lines_allowed_by_symmetry": 18, "strongest_line_cm-1": 629, "strongest_line_percent_of_area": 14, "strongest_line_efficiency_1e-9_per_cm_per_sr": 140, "total_efficiency_1e-9_per_cm_per_sr": 1000, "lines": [{"frequency_cm-1": 116, "symmetry": "Bg", "area_percent_of_strongest": 41, "kinetic_energy_and_motion": "Ta 89%"}, {"frequency_cm-1": 293, "symmetry": "Ag", "area_percent_of_strongest": 48, "kinetic_energy_and_motion": "Sc 62%, O 33%"}, {"frequency_cm-1": 370, "symmetry": "Ag", "area_percent_of_strongest": 99, "kinetic_energy_and_motion": "O 95%"}, {"frequency_cm-1": 405, "symmetry": "Bg", "area_percent_of_strongest": 42, "kinetic_energy_and_motion": "O 92%"}, {"frequency_cm-1": 429, "symmetry": "Ag", "area_percent_of_strongest": 65, "kinetic_energy_and_motion": "O 96%"}, {"frequency_cm-1": 520, "symmetry": "Ag", "area_percent_of_strongest": 82, "kinetic_energy_and_motion": "O 98%; stretches Ta–O"}, {"frequency_cm-1": 629, "symmetry": "Bg", "area_percent_of_strongest": 100, "kinetic_energy_and_motion": "O 98%; stretches Ta–O"}, {"frequency_cm-1": 831, "symmetry": "Ag", "area_percent_of_strongest": 72, "kinetic_energy_and_motion": "O 98%; stretches Ta–O"}], "other_lines_cm-1": [131, 166, 198, 232, 274, 304, 365, 480, 628, 661], "optical_modes_by_where_symmetry_allows_them": {"Raman": "8Ag + 10Bg", "infrared": "7Au + 8Bu"}, "mean_electronic_permittivity": 4.66}, "ground_state": {"method": "r²SCAN", "program": "dft", "energy_above_hull_meV_per_atom": 0, "magnetic_order": "none"}, "notes_on_the_results": {"notes": ["Of the 18 lines, 8 are described in full. What is described has about 77% of the area, and takes in the 8 strongest.", "The line at 370 cm⁻¹ is 99% as strong as the strongest, so a small error could make them change places.", "A separate calculation of its harmonic spectrum, by frozen waves, found no imaginary mode at its own wavevectors.", "The remaining notes are on the crystal's structure and ground state.", "Learned potentials relaxed some other structures of this formula and put them higher, and DFT didn't calculate them, so one may still be lower."]}, "run_times": {"this_property": ["r²SCAN DFPT Γ-point phonons, permittivity and Born charges with their ground state (12 atoms, 72 k-points, 288-point k-mesh for the field's response in a reduced basis): 3.2 min on 16 vCPUs (AMD EPYC).", "r²SCAN DFPT Raman tensors and χ⁽²⁾ with their ground state (12 atoms, 36 k-points, 144-point k-mesh for the field's response in a reduced basis): 10 min on 16 vCPUs (Intel Xeon).", "Together these used 3.5 vCPU-hours."]}}